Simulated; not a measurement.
{"title": "The residual resistivity of CoSi2 (fluorite) with Si on sites of Co, 2.9 for each 100 of all its sites, which is 9% of its Co sites", "composition, at.%": {"Co": 30.4, "Si": 69.6}, "the perfect crystal": "CoSi2 (fluorite), Fm-3m (225)", "series": ["The residual resistivity of CoSi2 (fluorite) with Si on sites of Co", "The residual resistivity of CoSi2 (fluorite) with defects, about 3 for each 100 of all the crystal's sites", "The residual resistivity of silicides with Si on sites of the other element, about 3 for each 100 of all the crystal's sites"], "method": "The Kubo–Greenwood formula, summed by our own script on the levels and velocities of plane-wave PAW DFT in VASP 6.6.1, in r²SCAN, PBEsol and LDA, all on structures that PBEsol relaxed at 400 eV on 2×2×2 k-points. Each method has one self-consistent run on each cell, on 8 other inequivalent k-points, at 400 eV, with a Gaussian smearing of 0.1 eV and the PBE PAW datasets Si and Co. These cells have no spin, since PBEsol, begun with parallel moments, had kept none over 0.15 μB by the end of its relaxation, though its iterations can lose weak ones. A periodic cell conducts perfectly by itself, so each one's conductivity, as a mean over directions, was summed with an added scattering rate η of 0.1 to 0.5 eV (a Lorentzian's half width), and fitted to 1/(ρ + aη) + cη. The result is the cells' mean ρ, and the extrapolation is our own. The atoms are at rest, so it leaves out phonons, as well as grain boundaries, surfaces, spin–orbit coupling and localisation beyond the cell.", "structures found by": "Three supercells of different shapes each had 69 Co and 138 Si sites. In each, 6 random Co atoms were replaced by Si. Each cell was shaken and relaxed on the learned potential PET-MAD, and PBEsol then relaxed its atoms and its cell. The disorder is frozen in, and wasn't annealed. We didn't calculate whether the crystal would hold so much, or would hold it in this form, so a real film may instead have other defects, clusters or a second phase.", "our tests": "We compared about 680 of our results with about 3 defects for each 100 sites, in PBEsol, with the dilute limit by another method and program, which they needn't match exactly. In hosts with ample carriers, about 530 defects with no spin gave a median of 0.99 times that limit, with four fifths between 0.78 and 1.22 times, and all between 0.3 and 2.5. Another 70 weak scatterers, whose limit is under 5 µΩ·cm, gave 0.8 to 2.3 times, and 34 that were run with spin 0.2 to 1.9. In semimetals and other hosts with few carriers, 46 gave 0.1 to 3.3 times. That leaves out the cases that we call unresolved and ten whose guests lay in another place, and no larger amount was compared. The functionals share these errors, so their spread is no bound on them.", "lab check": "This method narrowly passed its lab check on crystals. r²SCAN (or PBEsol, for three with moments) was off by a factor of 1.32 on average, where our limit for passing is 1.35, against the measured residual resistivities of 21 crystals with 2 to 26% of vacancies or solutes. It gave 0.6 to 1.3 times the measured value, but 3.5 times for one nitride whose perfect crystal is unstable. It put in the right order all ten pairs that differ only in amount, and whose measured values differ by over 20%. None had interstitials or exchanged atoms, and none was of NiAl, TiN, Ru, Mo, Rh or Ir.", "results": {"r²SCAN": {"the residual resistivity, in µΩ·cm": 23.0, "the same from each cell alone, µΩ·cm": [20.2, 25.9, 23.0], "the same from η of 0.2 to 0.6 eV, µΩ·cm": 26.4, "the same for the perfect crystal, which should give zero, µΩ·cm": 0.3, "states at the Fermi level, per eV and atom": 0.25, "the perfect crystal's states there": 0.31}, "PBEsol": {"the residual resistivity, in µΩ·cm": 24.0, "the same from each cell alone, µΩ·cm": [21.5, 26.5, 24.0], "the same from η of 0.2 to 0.6 eV, µΩ·cm": 27.7, "the same for the perfect crystal, which should give zero, µΩ·cm": 0.4, "states at the Fermi level, per eV and atom": 0.27, "the perfect crystal's states there": 0.34}, "LDA": {"the residual resistivity, in µΩ·cm": 24.3, "the same from each cell alone, µΩ·cm": [21.8, 26.6, 24.3], "the same from η of 0.2 to 0.6 eV, µΩ·cm": 27.9, "the same for the perfect crystal, which should give zero, µΩ·cm": 0.4, "states at the Fermi level, per eV and atom": 0.27, "the perfect crystal's states there": 0.34}}, "the methods' range, as % of their mean": 5, "the resistivity over the number of defects for each 100 of all the sites, µΩ·cm": {"r²SCAN": 7.9, "PBEsol": 8.3, "LDA": 8.4}, "each element's rough share of the states at the Fermi level within the atoms' spheres, in r²SCAN, %": {"Co": 73, "Si": 27}, "the relaxed cells, in PBEsol": {"density, g/cm³": 4.89, "the perfect crystal's density, g/cm³": 5.09, "swelling over the perfect crystal with as many sites, % by volume (unsure by 0.5 points or more)": 1.7, "the largest principal strain of any cell against the perfect crystal, at equal volumes, % (unsure by up to 2 points)": 0.3, "rms move of the atoms from their sites, Å": 0.08, "shortest and typical distance from an atom of the first element to the nearest of the second, Å": {"Co–Co": [3.74, 3.76], "Co–Si": [2.21, 2.25], "Si–Si": [2.41, 2.6]}}, "the first cell": {"vectors, Å": [[5.363, -8.032, 8.014], [-10.682, -8.003, -2.672], [8.035, -8.036, -10.683]], "atoms, Å": [["Si", -0.01, -16.05, -10.64], ["Si", 1.4, -14.61, -9.24], ["Si", 4.02, -12.0, -6.66], ["Si", 4.02, -12.0, -9.3], ["Si", 6.65, -9.36, -6.67], ["Si", 6.67, -9.37, -9.32], ["Si", -1.43, -14.6, -9.23], ["Si", 1.33, -17.34, -6.64], ["Si", 3.93, -14.61, -3.9], ["Si", 3.95, -14.61, -6.71], ["Si", 6.69, -12.01, -3.99], ["Si", 6.7, -12.01, -6.65], ["Si", -1.33, -17.37, -6.63], ["Si", -1.43, -17.48, -9.23], ["Si", 1.32, -14.69, -6.63], ["Si", 3.94, -17.46, -3.89], ["Si", 6.71, -14.71, -1.3], ["Si", 5.37, -16.05, -5.3], ["Si", 6.79, -14.62, -3.89], ["Si", 9.37, -12.04, -1.33], ["Si", 9.34, -12.05, -3.99], ["Si", 1.32, -17.37, -3.99], ["Si", 6.71, -17.38, -1.29], ["Si", 4.01, -6.69, -6.68], ["Si", 9.37, -14.71, -1.32], ["Si", 1.36, -20.05, -1.32], ["Si", 1.36, -20.05, -3.96], ["Si", 4.04, -17.37, -1.3], ["Si", -1.33, -11.99, -9.32], ["Si", 1.35, -9.35, -6.68], ["Si", -1.32, -14.7, -6.64], ["Si", 1.36, -12.03, -4.01], ["Si", 1.36, -12.03, -6.66], ["Si", 4.03, -9.36, -4.02], ["Si", 4.02, -9.36, -6.66], ["Si", -3.99, -14.69, -6.68], ["Si", -4.03, -14.71, -9.33], ["Si", -1.33, -12.02, -6.67], ["Si", 1.33, -14.7, -3.99], ["Si", 4.03, -12.03, -1.35], ["Si", 4.03, -12.01, -3.99], ["Si", 6.7, -9.37, -1.35], ["Si", 6.7, -9.38, -3.99], ["Si", -1.32, -14.7, -4.02], ["Si", 1.37, -17.39, -1.33], ["Si", 4.04, -14.71, 1.3], ["Si", 4.04, -14.72, -1.31], ["Si", 6.7, -12.05, 1.32], ["Si", 6.71, -12.05, -1.33], ["Si", -1.31, -17.38, -1.38], ["Si", -1.31, -17.39, -4.0], ["Si", 1.36, -14.7, -1.35], ["Si", 6.72, -14.72, 1.34], ["Si", -6.65, -12.05, -6.7], ["Si", 9.39, -12.06, 1.34], ["Si", -3.96, -9.35, -6.7], ["Si", -3.98, -12.04, -6.69], ["Si", -1.3, -9.4, -4.05], ["Si", -1.3, -9.37, -6.68], ["Si", 1.39, -6.69, -4.03], ["Si", -1.3, -12.05, -4.02], ["Si", 1.4, -9.37, -1.35], ["Si", 1.38, -9.38, -4.02], ["Si", 4.04, -6.71, -1.36], ["Si", 4.04, -6.71, -4.01], ["Si", -3.98, -12.04, -4.03], ["Si", -1.3, -14.72, -1.38], ["Si", 1.38, -12.04, 1.29], ["Si", 1.37, -12.04, -1.35], ["Si", 4.04, -9.38, 1.31], ["Si", 4.05, -9.38, -1.34], ["Si", -3.98, -14.71, -1.41], ["Si", -3.98, -14.71, -4.03], ["Si", -1.3, -12.06, -1.36], ["Si", 1.41, -14.72, 1.3], ["Si", 4.13, -11.96, 3.89], ["Si", 4.05, -12.05, 1.3], ["Si", 6.61, -9.5, 3.9], ["Si", 6.71, -9.38, 1.29], ["Si", -1.19, -14.63, 1.23], ["Si", 1.39, -4.05, -4.02], ["Si", -6.57, -9.46, -3.97], ["Si", -1.19, -17.5, 1.22], ["Si", -4.05, -6.78, -4.12], ["Si", -3.96, -9.39, -4.05], ["Si", -1.12, -6.68, -1.37], ["Si", -1.22, -6.78, -4.12], ["Si", 1.38, -4.05, -1.35], ["Si", -3.98, -12.06, -1.38], ["Si", -1.22, -9.44, 1.38], ["Si", -1.2, -9.47, -1.45], ["Si", 1.39, -6.7, 1.32], ["Si", 1.43, -6.71, -1.34], ["Si", -6.65, -12.06, -1.38], ["Si", -6.65, -12.06, -4.03], ["Si", -4.04, -9.46, -1.44], ["Si", -1.28, -12.03, 1.33], ["Si", 1.38, -9.34, 4.0], ["Si", 1.39, -9.37, 1.33], ["Si", 3.93, -6.78, 3.9], ["Si", 4.04, -6.7, 1.29], ["Si", -3.89, -11.95, 1.24], ["Si", -2.62, -16.08, 2.64], ["Si", -1.26, -14.63, 4.05], ["Si", -4.09, -3.9, -1.24], ["Si", 1.28, -11.94, 3.91], ["Si", 4.0, -9.37, 6.68], ["Si", 4.0, -9.37, 4.0], ["Si", -3.99, -14.72, 4.11], ["Si", -3.98, -14.7, 1.17], ["Si", -1.31, -12.03, 4.01], ["Si", 1.25, -1.44, -1.29], ["Si", -6.67, -6.61, -1.38], ["Si", -6.64, -9.43, -1.38], ["Si", 3.99, -14.62, -9.28], ["Si", -4.14, -6.68, -1.34], ["Si", 6.7, -12.02, -9.31], ["Si", -2.66, -5.33, -2.69], ["Si", -1.25, -3.92, -1.24], ["Si", -9.43, -9.44, -1.39], ["Si", -4.04, -9.39, 1.4], ["Si", 6.78, -14.64, -6.72], ["Si", -2.64, -8.03, -0.03], ["Si", -1.24, -6.59, 1.41], ["Si", 9.35, -12.08, -6.67], ["Si", 1.35, -4.04, 1.34], ["Si", 1.42, -17.44, -9.25], ["Si", -5.35, -13.34, 2.67], ["Si", 4.11, -19.97, -6.58], ["Si", 6.81, -17.47, -3.9], ["Si", -1.24, -9.42, 3.97], ["Si", 9.38, -14.71, -4.0], ["Si", 1.35, -6.68, 4.01], ["Si", 1.26, -19.95, -6.57], ["Si", -6.78, -11.95, 1.25], ["Si", 3.96, -17.42, -6.72], ["Si", 6.68, -20.06, -3.99], ["Si", 4.01, -9.35, -9.33], ["Si", 9.41, -17.36, -3.99], ["Si", 12.01, -14.72, -1.29], ["Si", 11.96, -14.8, -3.9], ["Si", 4.02, -20.05, -3.96], ["Si", -1.43, -14.62, -12.03], ["Si", 1.34, -11.99, -9.33], ["Co", 2.68, -13.39, -10.69], ["Co", 5.36, -10.72, -10.67], ["Co", 0.02, -18.71, -8.01], ["Co", 2.71, -16.03, -8.01], ["Co", 5.37, -13.39, -8.0], ["Co", 8.04, -10.7, -8.0], ["Co", 2.71, -18.71, -5.34], ["Co", 8.03, -13.4, -5.33], ["Co", 5.37, -18.71, -2.67], ["Co", 8.04, -16.05, -2.67], ["Co", 10.73, -13.38, -2.67], ["Co", -2.66, -13.37, -10.66], ["Co", -2.65, -16.04, -8.0], ["Co", 0.01, -13.37, -8.01], ["Co", 2.68, -10.69, -8.0], ["Co", 5.35, -8.03, -8.01], ["Co", 0.02, -16.04, -5.33], ["Co", 2.71, -13.38, -5.33], ["Co", 5.36, -10.7, -5.33], ["Co", 0.03, -18.72, -2.66], ["Co", 2.7, -16.05, -2.67], ["Co", 5.37, -13.39, -2.67], ["Co", 8.04, -10.71, -2.66], ["Co", 5.38, -16.04, 0.01], ["Co", 8.05, -13.38, 0.01], ["Co", -5.33, -13.37, -8.01], ["Co", -2.66, -10.68, -8.0], ["Co", -2.66, -13.36, -5.34], ["Co", 0.03, -10.71, -5.35], ["Co", 2.69, -8.02, -5.34], ["Co", -2.65, -16.04, -2.69], ["Co", 0.02, -13.37, -2.68], ["Co", 2.7, -10.69, -2.68], ["Co", 5.37, -8.04, -2.68], ["Co", 0.03, -16.04, -0.01], ["Co", 2.7, -13.37, -0.01], ["Co", 5.37, -10.71, -0.01], ["Co", 5.37, -13.38, 2.67], ["Co", 8.04, -10.7, 2.67], ["Co", -5.32, -10.69, -5.36], ["Co", -2.65, -8.02, -5.34], ["Co", -5.31, -13.37, -2.69], ["Co", -2.65, -10.69, -2.68], ["Co", 0.03, -8.03, -2.69], ["Co", 2.7, -5.36, -2.68], ["Co", -2.64, -13.37, 0.01], ["Co", 0.02, -10.69, -0.01], ["Co", 2.71, -8.04, 0.0], ["Co", 0.03, -13.38, 2.68], ["Co", 2.7, -10.72, 2.67], ["Co", 5.37, -8.04, 2.67], ["Co", 5.36, -10.72, 5.34], ["Co", -8.01, -10.67, -2.68], ["Co", -5.36, -8.01, -2.67], ["Co", -5.33, -10.67, 0.01], ["Co", 0.01, -5.36, -0.01], ["Co", -2.65, -10.67, 2.68], ["Co", -0.01, -8.02, 2.67], ["Co", 2.7, -5.36, 2.67], ["Co", -2.68, -13.38, 5.34], ["Co", 0.03, -10.69, 5.35], ["Co", 2.7, -8.01, 5.34], ["Co", -2.64, -16.04, -13.35]]}, "run_times": ["relaxations with the learned potential PET-MAD, and not DFT, 4 runs (207 atoms): 43 to 56 s each on 4 vCPUs (AMD EPYC).", "PBEsol test for moments, in VASP, 4 runs (207 atoms): 1,021 to 2,144 s each on 32 vCPUs (AMD EPYC, Intel Xeon).", "PBEsol relaxation, in VASP, 5 runs (207 atoms): 716 to 3,624 s each on 32 vCPUs (AMD EPYC).", "r²SCAN single point with optical matrix elements, in VASP, 6 runs (207 atoms): 1,661 to 2,900 s each on 32 vCPUs (AMD EPYC, Intel Xeon).", "PBEsol single point with optical matrix elements, in VASP, 6 runs (207 atoms): 1,045 to 1,709 s each on 32 vCPUs (AMD EPYC, Intel Xeon).", "LDA single point with optical matrix elements, in VASP, 6 runs (207 atoms): 1,240 to 1,975 s each on 32 vCPUs (AMD EPYC, Intel Xeon)."]}